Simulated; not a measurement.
{"formula": "Zn2MoO4(SeO3)", "space_group": "P2_1", "property": "an insulator's quasiparticle gap, as photoemission measures it", "method": {"name": "a repeat of G₀W₀, starting from the crystal as relaxed in r²SCAN", "program": "VASP 6.6.1", "settings": {"start": "r²SCAN"}, "as_run": ["G₀W₀ was repeated only on a coarser k-mesh and with the smaller bases, with no estimate of the repeat's own error. The corrections for finer meshes and for the largest basis are our DFT code's in both results, and are unchecked."], "by_quantity": ["band gap, least direct gap: G₀W₀ from r²SCAN"], "the_first_calculation_in_general": "One step of many-body perturbation theory corrects a starting functional's band edges for screened exchange and correlation. Excitons, phonons and spin–orbit coupling, which usually lower absorption edges, are left out. Started from r²SCAN it averaged 0.1 eV above 24 simple solids' measured gaps, and started from HSE06 0.3, scattering by 0.2. From r²SCAN, shallow filled d levels left gaps too narrow, by 1.4 eV in CuCl and 0.5 in ZnO, probably partly because our basis is incomplete. Our DFT code calculates the quasiparticle levels. Our own scripts extrapolate them in plane waves and k-points, interpolate the corrections onto the crystal's denser bands, and for heavy atoms may estimate spin–orbit coupling from its effect in r²SCAN."}, "notes": ["VASP repeated G₀W₀ from r²SCAN on the ground state's structure, with its own PAW files, on 2 k-points. VASP also repeated the runs that extrapolate the basis, up to a cutoff of 165 eV in the screening, on a coarse mesh. The corrections for finer meshes and higher cutoffs are our DFT code's."], "caution": "Some of these results are doubtful; see the notes after them.", "structure": {"cell": {"a": 5.146, "b": 8.321, "c": 7.228, "beta": 98.66}, "sites": [["Zn", "2a", 0.0345, 0, 0.2726], ["Zn", "2a", 0.4394, 0.1767, 0.9853], ["Mo", "2a", 0.4272, 0.665, 0.4836], ["Se", "2a", 0.0391, 0.8783, 0.8854], ["O", "2a", 0.1664, 0.3426, 0.9512], ["O", "2a", 0.2043, 0.6993, 0.8799], ["O", "2a", 0.2206, 0.514, 0.5517], ["O", "2a", 0.2522, 0.846, 0.4498], ["O", "2a", 0.2594, 0.9773, 0.0489], ["O", "2a", 0.2946, 0.1869, 0.338], ["O", "2a", 0.478, 0.109, 0.7327]], "relaxed_in": "r²SCAN", "starting_structure": "a measured one from the Crystallography Open Database"}, "values": {"band_gap_by_G₀W₀_from_r²SCAN_in_eV": 6.22, "least_direct_gap_by_G₀W₀_from_r²SCAN_in_eV": 6.22, "excess_of_the_least_direct_gap_over_the_band_gap_by_G₀W₀_from_r²SCAN_in_eV": 0}, "notes_on_the_results": {"notes": ["Band gap by G₀W₀: 6.22 eV with VASP's runs in place of those of our DFT code, against 6.25 from our DFT code alone.", "G₀W₀ was repeated only on a coarser k-mesh and with the smaller bases, with no estimate of the repeat's own error. The corrections for finer meshes and for the largest basis are our DFT code's in both results, and are unchecked."]}, "run_times": {"this_calculation": ["VASP, G₀W₀@r²SCAN quasiparticle energies with their ground state, 2 runs (22 atoms, 2 k-points): 8.0 min (816 bands, 100 eV screening cutoff) and 8.2 min (864 bands, 105 eV screening cutoff) on 16 vCPUs (AMD EPYC).", "VASP, G₀W₀@r²SCAN quasiparticle energies with their ground state (22 atoms, 2 k-points, 1,620 bands, 165 eV screening cutoff): 17 min on 60 vCPUs (AMD EPYC).", "Together these used 22 vCPU-hours."]}}